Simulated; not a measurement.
{"formula": "CuInW2O8", "space_group": "C2/c", "property": "point defect", "of": {"defect": "interstitial O"}, "method": {"name": "HSE06 supercell at one k-point, with the atoms held where r²SCAN left them after a search in PBEsol, and corrected for its size", "program": "VASP 6.6.1, with our DFT code for the band gap and the permittivities, and pydefect 0.10.1 for the correction"}, "notes": ["Charges from 0 to −2 were calculated, in a supercell of 96 atoms whose images lie 9.9 Å apart. There, at one mean-value k-point, away from Γ, VASP relaxed nine defect structures with PBEsol, and then, with r²SCAN, the best at each charge that the defect held. A relaxation stops, often at its first step in the second functional, once it is predicted to gain under 4 meV more in the first or 8 meV in the second, and that gain is counted. One that runs out of steps may have up to 50 meV left. The size correction (after Kumagai and Oba) uses a static permittivity of 14 to 22 by axis.", "Only its likeliest places were calculated, so a lower one may have been missed. Only the nearest neighbours are listed, so longer bonds may be left out.", "The remaining notes are on the crystal's structure and ground state.", "r²SCAN puts Cu's and Ag's filled d levels too high, so such a compound's gap is typically 0.8 to 1.5 eV too narrow, and can close."], "caution": "Some of these results are doubtful; see the notes after them.", "structure": {"cell": {"a": 9.583, "b": 11.667, "c": 4.97, "beta": 91.46}, "sites": [["Cu", "4e", 0, 0.1554, 0.25], ["In", "4e", 0, 0.6619, 0.25], ["W", "8f", 0.2412, 0.0883, 0.7474], ["O", "8f", 0.1187, 0.1877, 0.5963], ["O", "8f", 0.1292, 0.3178, 0.1024], ["O", "8f", 0.1454, 0.4474, 0.5618], ["O", "8f", 0.1419, 0.0502, 0.0563]], "relaxed_in": "r²SCAN", "starting_structure": "a measured one from the Crystallography Open Database"}, "values": {"host_band_gap_eV": 1.68, "stable_charges": null, "transition_levels": [{"charges": "0/-2", "above_valence_band_eV": null, "below_conduction_band_eV": null}]}, "ground_state": {"method": "r²SCAN", "program": "our DFT code", "energy_above_hull_meV_per_atom": 0, "magnetic_order": "none"}, "notes_on_the_results": {"notes": ["VASP then ran HSE06 on two of the defect's structures and on the perfect cell, with the atoms held. Those are the states that were stable in r²SCAN or might become so, and the hybrid hasn't tested any other charge. The valence-band top is the perfect cell's highest level, moved by r²SCAN's step from its k-point to the true top, and the gap of 1.7 eV is HSE06's by our DFT code. These values leave out spin–orbit coupling, which hardly changes the ground state's gap.", "As the Fermi level rises through the gap, the defect's charge seems to go from 0 to −2. (0/−2) isn't settled: at a charge of −1, no state was found that holds its hole, but with a calculated band mass of 2.1 free-electron masses that would be bound too tightly for a hydrogen-like model. Whatever that state's energy, the charges 0 and −2 cross 0.36 eV above the valence-band top and 1.32 eV below the conduction-band bottom. The charge of 0 may not be stable at all, since the state at a charge of −1 may lie lower. No positive state was found to be stable in the gap.", "Counting from the valence-band top, the study from r²SCAN's energies, in the same gap, has (0/−2) unsettled at 0.30 eV.", "At a charge of −2, it has 1 W at 1.83 Å and 1 In at 2.10 Å, and one O atom has moved 1.1 Å away from it. At a charge of 0, it has 1 O at 1.46 Å, and one O atom has moved 0.7 Å away from it.", "At a charge of 0, HSE06 leaves a force of 1.2 eV/Å, net of any in the perfect cell, on an atom, so that state might gain up to some tenths of an eV by relaxing.", "No run was made at a positive charge, since the search stops where PBEsol shows no level of the defect's own for more holes, so such a state isn't ruled out."], "on_the_method": {"known_error": "This sort of defect wasn't checked systematically, but donors' levels deeper than 0.1 eV were 0.3 eV from measured ones on average, and anion vacancies' 0.5 eV."}}, "run_times": {"this_property": ["Our DFT code, r²SCAN single point (24 atoms, 36 k-points): 14 s on 4 vCPUs (AMD EPYC).", "Our DFT code, HSE06 single point with band energies (24 atoms, 54 k-points, bands at 4 k-points): 4.3 min on 16 vCPUs (AMD EPYC).", "Our DFT code, r²SCAN single point with band energies (24 atoms, 90 k-points, bands at 4 k-points): 10 s on 16 vCPUs (AMD EPYC).", "Our DFT code, r²SCAN DFPT Γ-point phonons, permittivity and Born charges with their ground state (24 atoms, 80 k-points, further k-points of its own for the field's response): 4.9 min on 16 vCPUs (AMD EPYC).", "pydefect, finite-size charge corrections, 7 runs: 2 s each on 4 vCPUs (Intel Xeon), summing to 14 s.", "Its runs, timed or not, include those on the perfect crystal, and the semilocal search for the defect's structures."]}}